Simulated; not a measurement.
{"formula": "BaPd5As3", "space_group": "Cmcm", "property": "electric field gradients and quadrupole couplings", "method": {"name": "r²SCAN", "program": "dft", "known_error": "In our tests on 74 crystals, 83 quadrupole couplings of various elements lay typically 10% from the measured ones, and within 25% four times in five, though small ones can be far off."}, "notes": ["The gradients are for atoms at rest. Vzz is the tensor's principal value of largest size. A coupling is the size of eQVzz/h, for the isotope's tabulated quadrupole moment Q (Stone, IAEA, INDC(NDS)-0833, 2021). A site's number counts its element's sites in the structure's order."], "caution": "Some of these results are doubtful; see the notes after them.", "structure": {"cell": {"a": 4.001, "b": 13.169, "c": 12.966}, "sites": [["Ba", "4c", 0, 0.1542, 0.25], ["Pd", "4a", 0, 0, 0], ["Pd", "8f", 0, 0.2016, 0.5675], ["Pd", "8f", 0, 0.4412, 0.1453], ["As", "4c", 0, 0.8766, 0.25], ["As", "8f", 0, 0.3835, 0.5399]], "relaxed_in": "r²SCAN", "starting_structure": "a calculated one from the Alexandria database"}, "values": {"sites": {"Ba": {"Vzz_1e21_V_per_m2": 6.68, "asymmetry": 0.04, "isotope": "137Ba", "quadrupole_coupling_size_MHz": 38.1, "highest_NQR_line_MHz": 19.1}, "Pd1": {"Vzz_1e21_V_per_m2": null}, "Pd2": {"Vzz_1e21_V_per_m2": null}, "Pd3": {"Vzz_1e21_V_per_m2": null}, "As1": {"Vzz_1e21_V_per_m2": 4.68, "asymmetry": 0.68, "Vzz_axis": "along c", "isotope": "75As", "quadrupole_coupling_size_MHz": 35.2, "highest_NQR_line_MHz": 18.9}, "As2": {"Vzz_1e21_V_per_m2": -3.37, "asymmetry": 0.76, "Vzz_axis": "at 44° to its shortest bond (to Pd)", "isotope": "75As", "quadrupole_coupling_size_MHz": 25.3, "highest_NQR_line_MHz": 13.8}}}, "ground_state": {"method": "r²SCAN", "program": "dft", "energy_above_hull_meV_per_atom": 0, "magnetic_order": "none"}, "notes_on_the_results": {"notes": ["In 10²¹ V/m², Vzz comes out as −3.4 (asymmetry 0.96) at Pd1, +2.46 (asymmetry 0.07) at Pd2 and +2.21 (asymmetry 0.97) at Pd3. That isn't given as a value, since it's what is left of large parts that cancel, on which our codes have disagreed.", "By Löwdin's projections, As1's p orbital along the axis of Vzz holds 1.16 electrons, and the two across it 1.21 each on average; As2's p orbital along the axis of Vzz holds 1.21 electrons, and the two across it 1.20 each on average. These counts move charge from anions to cations, so they compare only between sites with like neighbours, and to about 0.03 electron. In our tests an imbalance of under 0.2 electron followed the gradient poorly.", "At Ba, a coarser mesh of k-points may change the gradient by up to a quarter, or by 0.04 × 10²¹ V/m² where it is small.", "Where the asymmetry is near 1, Vzz's sign and axis say little."]}, "run_times": {"this_property": ["r²SCAN single point with electric field gradients, 2 runs (18 atoms): 43 s (288 k-points) and 73 s (640 k-points) on 16 vCPUs (Intel Xeon).", "r²SCAN single point (18 atoms, 288 k-points): 52 s on 16 vCPUs (Intel Xeon).", "Together these used 45 vCPU-minutes."]}}